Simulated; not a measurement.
{"formula": "Tl2Ni(SeO4)2·6H2O", "space_group": "P2_1/c", "property": "band gap", "method": {"name": "HSE06, without phonons or spin–orbit coupling, but for the values that name the coupling", "program": "dft", "known_error": "In our tests on 44 magnetic insulators of 3d metals, HSE06 missed the measured gap, mostly an edge of absorption, by 0.7 eV on average, and was usually too wide."}, "notes": ["The least direct gap is taken within one spin.", "Excitations within a partly filled d shell can absorb light far below this gap.", "That is with the moments along c, and is only an estimate, since a magnet's band edges may be other states in the two methods.", "Coordinates of k are in the reciprocal axes of the conventional cell.", "The remaining notes are on the crystal's structure and ground state.", "r²SCAN+U can choose the wrong magnetic order, or give one to a crystal that really has none."], "caution": "The crystal's structure or ground state is in some doubt; see the notes after the results.", "structure": {"cell": {"a": 6.3, "b": 12.506, "c": 9.263, "beta": 105.4}, "sites": [["Tl", "4e", 0.3485, 0.1554, 0.6386], ["Ni", "2a", 0, 0, 0], ["H", "4e", 0.0056, 0.1839, 0.8606], ["H", "4e", 0.0662, 0.5947, 0.7626], ["H", "4e", 0.0951, 0.1226, 0.2442], ["H", "4e", 0.3156, 0.0856, 0.2079], ["H", "4e", 0.3246, 0.6393, 0.5255], ["H", "4e", 0.3365, 0.5538, 0.4053], ["Se", "4e", 0.2649, 0.6337, 0.0899], ["O", "4e", 0.0314, 0.678, 0.1179], ["O", "4e", 0.0327, 0.1093, 0.8375], ["O", "4e", 0.1627, 0.1077, 0.1625], ["O", "4e", 0.2199, 0.5617, 0.9365], ["O", "4e", 0.296, 0.5635, 0.4996], ["O", "4e", 0.3962, 0.5577, 0.2317], ["O", "4e", 0.425, 0.7362, 0.0791]], "relaxed_in": "r²SCAN+U (U = 2.4 eV on Ni)", "starting_structure": "a calculated one from the Materials Project"}, "values": {"band_gap_eV": 5.32, "gap_type": "between opposite spins", "valence_top_at": "zone-boundary point k = (0.5, 0, 0)", "conduction_bottom_at": "zone-boundary point k = (0.5, 0, 0)", "least_direct_gap_eV": 5.36, "least_direct_gap_at": "zone-boundary point k = (0.5, 0, 0)", "band_gap_with_spin_orbit_eV": 5.17, "sizes_of_the_largest_moments_within_atomic_spheres_μB": {"Ni": 1.74}}, "ground_state": {"method": "r²SCAN+U", "program": "dft", "energy_above_hull_meV_per_atom": 0, "band_gap_eV": 4.39, "band_gap_with_spin_orbit_eV": 4.24, "magnetic_order": "ferromagnetic", "kind_of_order_is_decided_in_this_method": false}, "notes_on_the_results": {"notes": ["The valence top is in the majority spin, and the conduction bottom in the other.", "The gap with spin–orbit coupling is HSE06's, less the 0.15 eV that the coupling takes from the gap in r²SCAN+U on this structure.", "The remaining notes are on the crystal's structure and ground state.", "The magnetic order is undecided, since the lowest states are too close to rank with confidence.", "The gap depends on the order: in r²SCAN+U and on the same k-points, another state, with opposed spins and no net moment, has a gap that is 0.05 eV wider.", "The ground state's band edges weren't searched for again with spin–orbit coupling, so its gap with that may be too wide."]}, "run_times": {"this_property": ["HSE06 single point with band energies (62 atoms, 12 k-points, bands at 6 k-points, spin-polarised): 92 s on 32 vCPUs (AMD EPYC)."]}}